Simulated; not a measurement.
{"formula": "CaIrZnAl", "space_group": "Amm2", "property": "Mössbauer parameters", "of": {"nucleus": "193Ir"}, "method": {"name": "r²SCAN", "program": "dft", "known_error": "These runs use's own PAW data, which differ from the ground state's."}, "notes": ["Spin–orbit coupling is left out, which can move the gradients at and beside Ir. In our tests it moved some heavy elements' by next to nothing, and Bi's in Bi₂Se₃ by over half."], "caution": "Some of these results are doubtful; see the notes after them.", "values": {"sites": {"Ir1": {"isomer_shift_mm_per_s": 1.28, "quadrupole_splitting_mm_per_s": -1.16, "Vzz_1e21_V_per_m2": -7.43, "asymmetry": 0.23, "Vzz_axis": "along b"}, "Ir2": {"isomer_shift_mm_per_s": 1.25, "quadrupole_splitting_mm_per_s": 1.73, "Vzz_1e21_V_per_m2": 10.3, "asymmetry": 0.77, "Vzz_axis": "along b"}}, "mean_isomer_shift_mm_per_s": 1.26}, "structure": {"cell": {"a": 7.201, "b": 4.104, "c": 10.621}, "sites": [["Ca", "2a", 0, 0, 0], ["Ca", "2b", 0.5, 0, 0.1146], ["Ir", "2a", 0, 0, 0.271], ["Ir", "2b", 0.5, 0, 0.8307], ["Zn", "4c", 0.3104, 0, 0.3972], ["Al", "4c", 0.1916, 0, 0.7285]], "relaxed_in": "r²SCAN", "starting_structure": "a calculated one from the Open Quantum Materials Database"}, "ground_state": {"method": "r²SCAN", "program": "dft", "energy_above_hull_meV_per_atom": 87, "magnetic_order": "none"}, "notes_on_the_results": {"notes": ["The parameters are for atoms at rest. Velocities are for the γ ray of 73 keV. The splitting has the sign of eQVzz, for the ground level's tabulated quadrupole moment Q of +751 mb (Stone, IAEA, INDC(NDS)-0833, 2021). A site's number counts its element's sites in the structure's order.", "At Ir1, a coarser mesh of k-points changes the quadrupole splitting by 0.08 mm/s.", "By Löwdin's projections in the DFT code, Ir1's d orbitals hold 8.40 electrons, and dxy + dx²−y² − (dxz + dyz)/2 − dz² is +0.09, with z along the axis of Vzz; Ir2's d orbitals hold 8.48 electrons, and dxy + dx²−y² − (dxz + dyz)/2 − dz² is −0.04, with z along the axis of Vzz. These counts move charge from anions to cations, so they compare only between sites with like neighbours, and to about 0.03 electron. A positive imbalance makes Vzz more positive, but uneven p orbitals, which aren't counted, often outweigh it.", "The isomer shift is against Ir metal, from the density at the nucleus by a straight line that is fitted to the measured shifts of 7 sites. So few sites make the known error itself unsure, and five of them are complex ions, which we calculated in salts of our own choice."]}, "run_times": {"this_property": ["r²SCAN single point with electric field gradients (8 atoms, 2,700 k-points): 3.5 min on 4 vCPUs (Intel Xeon).", "r²SCAN single point with electric field gradients on a coarser k-mesh as a check (8 atoms, 1,344 k-points): 2.5 min on 4 vCPUs (Intel Xeon).", "r²SCAN single point (8 atoms, 540 k-points): 38 s on 4 vCPUs (Intel Xeon).", "Together these used 26 vCPU-minutes."]}}